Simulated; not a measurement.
{"formula": "ScAuGa", "space_group": "P-6m2", "property": "Mössbauer parameters", "of": {"nucleus": "197Au"}, "method": {"name": "r²SCAN", "program": "dft", "known_error": "Those of linear gold(I) were 11 to 38% too small, and those of square-planar gold(III) up to 1.9 mm/s off, most of all where the measured one is near zero."}, "notes": ["Spin–orbit coupling is left out, which can move the gradients at and beside Au. In our tests it moved some heavy elements' by next to nothing, and Bi's in Bi₂Se₃ by over half.", "The line was fitted to shifts from −1.47 to +2.45 mm/s, so one outside that range may be further off."], "structure": {"cell": {"a": 4.393, "c": 6.575}, "sites": [["Sc", "1a", 0, 0, 0], ["Sc", "1b", 0, 0, 0.5], ["Au", "2h", "1/3", "2/3", 0.2355], ["Ga", "2i", "2/3", "1/3", 0.2867]], "relaxed_in": "r²SCAN", "starting_structure": "a calculated one, made by putting other elements into a structure from the Materials Project or the Crystallography Open Database and relaxing it with the learned potential PET-OMat"}, "values": {"sites": {"Au": {"isomer_shift_mm_per_s": null, "quadrupole_splitting_mm_per_s": 3.67, "Vzz_1e21_V_per_m2": 34.6, "asymmetry": 0, "Vzz_axis": "along c"}}}, "ground_state": {"method": "r²SCAN", "program": "dft", "energy_above_hull_meV_per_atom": 0, "magnetic_order": "none"}, "notes_on_the_results": {"notes": ["The parameters are for atoms at rest. Velocities are for the γ ray of 77.3 keV. The splitting has the sign of eQVzz, for the ground level's tabulated quadrupole moment Q of +547 mb (Stone, IAEA, INDC(NDS)-0833, 2021).", "At Au the isomer shift comes out as +4.26 mm/s.", "By Löwdin's projections in the DFT code, Au's d orbitals hold 9.56 electrons, and dxy + dx²−y² − (dxz + dyz)/2 − dz² is −0.09, with z along the axis of Vzz. These counts move charge from anions to cations, so they compare only between sites with like neighbours, and to about 0.03 electron. A positive imbalance makes Vzz more positive, but uneven p orbitals, which aren't counted, often outweigh it.", "The isomer shift is against a source in Pt, from the density at the nucleus by a straight line that is fitted to the measured shifts of 12 sites. It misses those by nearly a fifth of their range, so the shift isn't given as a value."]}, "run_times": {"this_property": ["r²SCAN single point with electric field gradients (6 atoms, 4,693 k-points): 58 s on 4 vCPUs (Intel Xeon).", "r²SCAN single point with electric field gradients on a coarser k-mesh as a check (6 atoms, 2,250 k-points): 30 s on 4 vCPUs (Intel Xeon).", "r²SCAN single point (6 atoms, 968 k-points): 24 s on 4 vCPUs (AMD EPYC).", "Together these used 7.5 vCPU-minutes."]}}